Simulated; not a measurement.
{"formula": "Ag2Te3", "space_group": "R-3m", "property": "Bader charges", "method": {"name": "r²SCAN+rVV10, with Bader's analysis of the density", "program": "our DFT code", "known_error": "In our tests on over 100 crystals, our DFT code's and VASP's mean charges of an element differed by 0.01 e in the median, and by about 0.3 e at most, in perchlorates, where our DFT code's match a calculation with all the electrons."}, "notes": ["Sites are numbered by element in the order of the structure's list, and are given only where an element's atoms differ by 0.05 e or more.", "A Bader charge is not an oxidation state: in a salt it's usually smaller, and in an alloy it also counts how the atoms share the space.", "Our own script averages the atoms' charges, and gives any maximum of the density on a bond between two like atoms of a non-metal or metalloid to those atoms.", "Electrons between the atoms, as in an electride, count as an atom's unless the density has a maximum there.", "The values leave out spin–orbit coupling."], "values": {"mean_charges_e": {"Ag": 0.13, "Te": -0.09}, "charges_of_unlike_sites_e": {"Te1": -0.25, "Te2": -0.01}, "mean_basin_volumes_Å3": {"Ag": 19.5, "Te": 29.4}}, "structure": {"cell": {"a": 4.167, "c": 25.335}, "sites": [["Ag", "6c", 0, 0, 0.3982], ["Te", "3a", 0, 0, 0], ["Te", "6c", 0, 0, 0.2076]], "relaxed_in": "r²SCAN+rVV10", "starting_structure": "a calculated one from the Alexandria database"}, "ground_state": {"method": "r²SCAN+rVV10", "program": "our DFT code", "energy_above_hull_meV_per_atom": 59, "magnetic_order": "none"}, "run_times": {"this_property": ["Our DFT code, r²SCAN+rVV10 single point with Bader charges (5 atoms, 722 k-points): 14 s on 4 vCPUs (AMD EPYC)."]}}